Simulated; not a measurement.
{"formula": "Ba2YF7", "space_group": "Pnma", "property": "band gap", "method": {"name": "HSE06, without phonons or spin–orbit coupling, but for the values that name the coupling", "program": "dft"}, "notes": ["Coordinates of k are in the reciprocal axes of the conventional cell."], "caution": "The crystal's structure or ground state is in some doubt; see the notes after the results.", "values": {"band_gap_eV": 8.27, "gap_type": "direct", "valence_top_at": "Γ", "conduction_bottom_at": "Γ", "least_direct_gap_eV": 8.27, "band_gap_with_spin_orbit_eV": 8.26}, "structure": {"cell": {"a": 8.882, "b": 8, "c": 11.197}, "sites": [["Ba", "4c", 0.1034, 0.25, 0.2434], ["Ba", "4c", 0.306, 0.25, 0.8952], ["Y", "4c", 0.3161, 0.25, 0.5553], ["F", "4c", 0.0463, 0.25, 0.0126], ["F", "4c", 0.0926, 0.25, 0.6259], ["F", "4c", 0.3624, 0.25, 0.1254], ["F", "8d", 0.1261, 0.5702, 0.1929], ["F", "8d", 0.2472, 0.5744, 0.9137]], "relaxed_in": "r²SCAN", "starting_structure": "a calculated one from the Alexandria database"}, "ground_state": {"method": "r²SCAN", "program": "dft", "energy_above_hull_meV_per_atom": 113, "band_gap_eV": 6.99, "magnetic_order": "none"}, "notes_on_the_results": {"notes": ["The valence bands are as high at the zone-boundary point k = (0, 0.5, 0.5), to within 0.01 eV.", "The gap with spin–orbit coupling is HSE06's, less the 0.01 eV that the coupling takes from the gap in r²SCAN on this structure.", "The remaining notes are on the crystal's structure and ground state.", "Another structure of this formula, one from the Materials Project in space group P2_1/c, lies 95 meV per atom below the crystal."], "on_the_method": {"known_error": "In our tests on 19 halides to which it gave over 6 eV, HSE06 was 2 eV narrower than the measured gap on average."}}, "run_times": {"this_property": ["HSE06 single point with band energies (40 atoms, 8 k-points, bands at 4 k-points): 38 s on 32 vCPUs (Intel Xeon).", "r²SCAN+SOC single point with band energies (40 atoms, 18 k-points, with a search for the band edges over many further k-points): 88 s on 16 vCPUs (Intel Xeon).", "Together these used 44 vCPU-minutes.", "Of these, the runs added for a study of the band edges with spin–orbit coupling (methods run: r²SCAN+SOC) used 23 vCPU-minutes.", "A calculation may also rest on runs that weren't added for it."]}}